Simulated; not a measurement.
{"formula": "Co4Ni7Ir", "space_group": "P-1", "property": "magnetocrystalline anisotropy and orbital moments", "method": {"name": "r²SCAN with spin–orbit coupling, in the projected form, by second variation, summed by tetrahedra, without the spins' canting", "program": "dft", "known_error": "On 20 ferromagnetic metals in our tests, given their measured structures and orders, it had the measured easy direction for 16 and the anisotropy constant within a factor of two for 10, but another order can reverse its sign. r²SCAN has no unique form for spins that can tilt. On 60 random magnets with small cells, in the DFT code but with smearing, older PAW data and coarser k-meshes, the spin–orbit part in its multicollinear form, which we trust less, differed from the projected form's by a median of 21%, and had the other sign for 6."}, "notes": ["The anisotropy field is 2K/M, the magnetic hardness is √(K/μ₀M²), and the bound on the energy product is for a coercivity as large as that field.", "With so heavy an element, second variation can be a third off a self-consistent result.", "The anisotropy is for 0 K, and includes the dipolar energy. We haven't tested the orbital moments against measurements.", "An element's sites are numbered as they come in the structure.", "The remaining notes are on the crystal's structure and ground state.", "r²SCAN puts the magnetic metals Cr, Fe and Co too low in energy beside many of their compounds, so one that has been made can seem unstable, most of all where that element is among its competing phases.", "r²SCAN can give a metal moments that are too large, or that the real one lacks, and can choose the wrong order."], "values": {"anisotropy_constant_MJ_per_m3": 1.68, "anisotropy_energy_meV_per_magnetic_atom": 0.13, "easy_axis": "[1 −0.64 0.98]", "hard_axis": "[−0.73 1 0.63]", "direction_is_clear_of_the_k_point_error": true, "anisotropy_field_T": 3.6, "magnetic_hardness_parameter": 1.24, "bound_on_the_energy_product_kJ_per_m3": 275, "spin_magnetisation_T": 1.18, "orbital_moments_μB": {"spins along [1 −0.64 0.98]": {"Co1": 0.08, "Co2": 0.079, "Ni1": 0.033, "Ni2": 0.047, "Ni3": 0.037, "Ni4": 0.05, "Ir": 0.103}, "spins along [1 0.67 −0.43]": {"Co1": 0.087, "Co2": 0.079, "Ni1": 0.045, "Ni2": 0.048, "Ni3": 0.051, "Ni4": 0.052, "Ir": 0.103}}}, "structure": {"cell": {"a": 4.276, "b": 5.049, "c": 6.523, "alpha": 79.08, "beta": 72.69, "gamma": 89.77}, "sites": [["Co", "2i", 0.0043, 0.6685, 0.3388], ["Co", "2i", 0.4994, 0.9158, 0.3379], ["Ni", "1a", 0, 0, 0], ["Ni", "2i", 0.0002, 0.8382, 0.6644], ["Ni", "2i", 0.5001, 0.4159, 0.3373], ["Ni", "2i", 0.4994, 0.7558, 0.9993], ["Ir", "1c", 0, 0.5, 0]], "relaxed_in": "r²SCAN", "starting_structure": "a calculated one from the Alexandria database"}, "ground_state": {"method": "r²SCAN", "program": "dft", "energy_above_hull_meV_per_atom": 16, "magnetic_order": "ferromagnetic"}, "notes_on_the_results": {"notes": ["Spin–orbit coupling is added to the collinear state by second variation. In r²SCAN the spin moments within atomic spheres are Co1 2.01, Co2 2.07, Ni1 0.72, Ni2 0.78, Ni3 0.81, Ni4 0.77, Ir 0.69 μB. The magnetic atoms are taken to be those of Co1, Co2, Ni1, Ni2, Ni3 and Ni4.", "The easiest direction is [1 −0.64 0.98]. Spins along [1 0.67 −0.43] cost 0.126 meV per magnetic atom more, and along [−0.73 1 0.63], the hardest, 0.263. The barrier between the first two is K = 1.68 MJ/m³, to within about 0.11 from the k-points and how they are summed.", "In meV per magnetic atom, the energy along [1 0.67 −0.43] less that along [1 −0.64 0.98] is made of +0.142 from spin–orbit coupling in second variation with smearing, −0.017 from removing the smearing and +0.000 from the dipolar fields between the atoms (without a sample's shape). Half the change in each element's spin–orbit energy is Co −0.001, Ni −0.064, Ir +0.191. That splits what two elements cause together equally between them, and would add up to the first part if second order were exact.", "Orbital moments are means over a site's atoms, projected on orthogonalised (Löwdin) atomic orbitals, in second variation, and positive where parallel to the atom's spin.", "The dipolar part is summed over the spin density of the run without spin–orbit coupling. It leaves out each atom's field on itself, taking an atom to be all the points that lie nearest to it.", "In its projected form, r²SCAN sees the spin density only along the direction that is being tested, so a tilt of the spins away from that direction has no exchange field. Symmetry lets the spins cant when they lie along some of these directions. The projected form leaves out the energy of that canting, which can exceed the whole anisotropy, and reverse its sign.", "The finest k-mesh has 8,640 points. The directions' energies are summed on it by tetrahedra, which have no smearing but converge more slowly with the k-mesh. The density, the spin and orbital moments and the elements' shares have a Gaussian smearing of 0.1 eV. The PAW data and the cutoff, of 627 eV, are the defaults of the DFT code."]}, "run_times": {"this_property": ["r²SCAN single point (12 atoms, 320 k-points, spin-polarised): 2.8 min on 16 vCPUs (Intel Xeon).", "NumPy and SciPy, dipolar sum over the spin density: 7 s on 16 vCPUs (Intel Xeon).", "r²SCAN single point with force-theorem magnetic anisotropy, continued from the converged state, 2 runs (12 atoms, 320 k-points, spin-polarised): 52 min (8,640-point k-mesh for the non-self-consistent bands) and 65 min (2,560-point k-mesh for the non-self-consistent bands) on 16 vCPUs (Intel Xeon).", "Together these used 32 vCPU-hours."]}}